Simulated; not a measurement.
{"formula": "Mg4SnGe", "space_group": "R-3m", "property": "Seebeck coefficient against doping and temperature", "of": {"carriers": "holes"}, "method": {"name": "Boltzmann equation at a constant relaxation time, on HSE06's bands with spin–orbit coupling, as our own script fitted them to its levels and r²SCAN's", "program": "The DFT code and BoltzTraP2 26.3.1", "known_error": "In our tests on five undoped semimetals at 300 K, it had the wrong sign in two, and missed the measured coefficients by 8 to 79 μV/K, while it gave another, Fe₂VAl, a false gap of about 1 eV. In later tests with the DFT code on ScAs and WSi₂, whose bands overlap by over 1 eV, it had the right signs, and missed their small coefficients by up to 7 μV/K. In our tests on 16 doped crystals with gaps under 1 eV in r²SCAN, it missed 66 measured coefficients by 20 μV/K in the median, and nine in ten by under 70."}, "notes": ["BoltzTraP2 interpolated the bands from 474 k-points that symmetry leaves distinct, and misses further points near the edges by about 1 meV.", "Each mass is that of one parabolic band with as many holes and the same conductivity or Seebeck coefficient. Those are of the holes alone, and count the undoped crystal's own among them.", "The values without an axis are for grains of all orientations side by side.", "While one sign of carrier conducts, the coefficient depends on how the relaxation time changes with energy, and not on its length. The second set of values has scattering in proportion to the density of states, which in doped crystals missed measurements by more, nearly always falling short, and sometimes had the wrong sign.", "Doping only moves the Fermi level in the static crystal's bands, which is crude at 10²¹ per cm³. Phonon drag and polarons are left out, and whether the crystal can be so doped or so heated isn't calculated.", "The remaining notes are on the crystal's structure and ground state.", "With spin–orbit coupling a gap in r²SCAN is usually too narrow, so it needn't be nearer the real one than the gap without."], "caution": "Some of these results are doubtful; see the notes after them.", "values": {"net_doping_per_cm3": [1e+18, 1e+19, 1e+20, 1e+21], "seebeck_coefficient_microvolt_per_K": {"300 K": [165, 171, 87, 31], "600 K": [-52, 95, 156, 62], "900 K": [-78, -32, 168, 91]}, "seebeck_coefficient_with_scattering_by_density_of_states_microvolt_per_K": {"300 K": [187, 90, 27, 15], "600 K": [42, 90, 61, 29], "900 K": [3, 23, 79, 44]}, "seebeck_coefficient_by_axis_microvolt_per_K": {"a": {"300 K": [181, 168, 84, 28], "600 K": [-32, 107, 151, 58], "900 K": [-59, -15, 166, 86]}, "c": {"300 K": [44, 198, 106, 39], "600 K": [-145, 32, 182, 76], "900 K": [-148, -100, 179, 109]}}, "conductivity_over_relaxation_time_1e18_per_ohm_m_s": {"300 K": [0.16, 0.93, 7.1, 55], "600 K": [1.3, 1.4, 6.9, 55], "900 K": [4.1, 4.1, 7.3, 54]}, "conductivity_over_relaxation_time_by_axis_1e18_per_ohm_m_s": {"a": {"300 K": [0.21, 1.3, 9.1, 64], "600 K": [1.6, 1.8, 8.7, 63], "900 K": [4.8, 4.8, 8.9, 62]}, "c": {"300 K": [0.057, 0.29, 3.3, 37], "600 K": [0.71, 0.68, 3.4, 38], "900 K": [2.7, 2.5, 4.0, 38]}}, "undoped_seebeck_coefficient_microvolt_per_K": {"300 K": -51, "600 K": -71, "900 K": -83}, "undoped_seebeck_coefficient_with_scattering_by_density_of_states_microvolt_per_K": {"300 K": 118, "600 K": 33, "900 K": 1}, "undoped_seebeck_coefficient_by_axis_microvolt_per_K": {"a": {"300 K": -19, "600 K": -50, "900 K": -64}, "c": {"300 K": -216, "600 K": -163, "900 K": -152}}, "undoped_conductivity_over_relaxation_time_1e18_per_ohm_m_s": {"300 K": 0.13, "600 K": 1.3, "900 K": 4.1}, "undoped_conductivity_over_relaxation_time_by_axis_1e18_per_ohm_m_s": {"a": {"300 K": 0.16, "600 K": 1.6, "900 K": 4.9}, "c": {"300 K": 0.06, "600 K": 0.72, "900 K": 2.7}}, "undoped_carriers_of_each_sign_per_cm3": {"300 K": 5.9e+17, "600 K": 7.3e+18, "900 K": 2.5e+19}, "fermi_level_below_the_valence_band_top_eV": {"300 K": [-0.03, 0.04, 0.17, 0.45], "600 K": [-0.03, 0.0, 0.14, 0.45], "900 K": [-0.03, -0.01, 0.1, 0.43]}, "conductivity_mass_in_electron_masses": {"300 K": [0.27, 0.3, 0.4, 0.51], "600 K": [0.36, 0.36, 0.41, 0.51], "900 K": [0.41, 0.41, 0.43, 0.52]}, "seebeck_mass_in_electron_masses": {"300 K": [0.31, 0.35, 0.66, 1.0], "600 K": [0.51, 0.53, 0.72, 1.1], "900 K": [0.71, 0.71, 0.8, 1.1]}, "highest_power_factor_over_relaxation_time_1e10_W_per_m_K2_s": {"300 K": 6.4, "600 K": 22, "900 K": 45}, "doping_at_that_power_factor_per_cm3": {"300 K": 3e+20, "600 K": 4e+20, "900 K": 1e+21}, "seebeck_coefficient_at_that_power_factor_microvolt_per_K": {"300 K": 54, "600 K": 90, "900 K": 91}, "with_a_coefficient_of_at_least_100_microvolt_per_K": {"highest_power_factor_over_relaxation_time_1e10_W_per_m_K2_s": {"300 K": 4.6, "600 K": 22, "900 K": 45}, "doping_at_that_power_factor_per_cm3": {"300 K": 6e+19, "600 K": 3e+20, "900 K": 8e+20}, "seebeck_coefficient_at_that_power_factor_microvolt_per_K": {"300 K": 101, "600 K": 102, "900 K": 101}}, "gap_of_these_bands_eV": 0.13}, "structure": {"cell": {"a": 4.647, "c": 22.73}, "sites": [["Mg", "6c", 0, 0, 0.1279], ["Mg", "6c", 0, 0, 0.3785], ["Sn", "3a", 0, 0, 0], ["Ge", "3b", 0, 0, 0.5]], "relaxed_in": "r²SCAN", "starting_structure": "a calculated one from the Alexandria database"}, "ground_state": {"method": "r²SCAN", "program": "dft", "energy_above_hull_meV_per_atom": 18, "magnetic_order": "none"}, "notes_on_the_results": {"notes": ["The bands are r²SCAN's, corrected by a fit to HSE06's own levels at 56 k-points. Near the edges the fit misses a point that is left out of it by about 2 meV, on average.", "The bands have a gap of 0.13 eV, against a gap of 0.07 eV in r²SCAN with spin–orbit coupling. A narrow gap or an overlap can change much with the method, and these results with it.", "Within 0.3 eV of their top, the valence bands have maxima at Γ (one valley) and at Γ (one valley, 0.13 eV lower).", "The undoped crystal's own electrons and holes change the coefficient by 10 μV/K or more up to 10¹⁸ per cm³ at 300 K, up to 10¹⁹ at 600 K and up to 10²⁰ at 900 K, and the second set's often at heavier doping and lower temperature too. Those values, of which some even have their sign reversed, hang on the gap, and on giving electrons and holes the same relaxation time.", "The undoped values hang on the gap, and the coefficient above all on the assumption that electrons and holes have the same relaxation time. At 300, 600 and 900 K the two sets disagree even in its sign, so the bands alone don't settle it.", "The highest power factor is sought among the dopings of 10¹⁷ to 10²¹ per cm³ that give the coefficient the carriers' own sign, and leave the Fermi level within 0.5 eV of the gap. At 900 K it is still rising at one of those limits. At 300, 600 and 900 K its coefficient is under 100 μV/K in size, so the carriers' own conduction of heat would leave a poor thermoelectric.", "The remaining notes are on the crystal's structure and ground state.", "In r²SCAN, a gap as narrow as this crystal's is often half the real one, or less."]}, "run_times": {"this_property": ["r²SCAN+SOC single point with band energies, 7 runs (6 atoms, 196 k-points): from 8 s (bands at 35 k-points) to 21 s (bands at 111 k-points) on 16 vCPUs (Intel Xeon), summing to 94 s.", "r²SCAN+SOC single point with band energies (6 atoms, 196 k-points, bands at 8 k-points): 15 s on 4 vCPUs (Intel Xeon).", "Gaussian-process model of a hybrid's correction to the bands, 3 runs: 1 to 2 s each on 4 vCPUs (AMD EPYC), summing to 4 s.", "HSE06+SOC single point with band energies, 2 runs (6 atoms, 32 k-points, light settings): 1.9 min (bands at 28 k-points) and 1.9 min (bands at 20 k-points) on 16 vCPUs (Intel Xeon).", "BoltzTraP2, band interpolation and Boltzmann transport (6 atoms, 7 bands, 474 irreducible k-points): 14 s on 4 vCPUs (AMD EPYC).", "BoltzTraP2, band interpolation and search for valleys (6 atoms, 7 bands, 474 irreducible k-points): 14 s on 4 vCPUs (AMD EPYC).", "Together these used 87 vCPU-minutes."]}}